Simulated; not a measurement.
{"formula": "C3H10CdCl3N", "space_group": "Pnma", "property": "Bader charges", "method": {"name": "r²SCAN+rVV10, with Bader's analysis of the density", "program": "our DFT code", "known_error": "In our tests on over 100 crystals, our DFT code's and VASP's mean charges of an element differed by 0.01 e in the median, and by about 0.3 e at most, in perchlorates, where our DFT code's match a calculation with all the electrons."}, "notes": ["Sites are numbered by element in the order of the structure's list, and are given only where an element's atoms differ by 0.05 e or more.", "A Bader charge is not an oxidation state: in a salt it's usually smaller, and in an alloy it also counts how the atoms share the space.", "Our own script averages the atoms' charges, and gives any maximum of the density on a bond between two like atoms of a non-metal or metalloid to those atoms.", "The remaining notes are on the crystal's structure and ground state.", "The gap in r²SCAN+rVV10 is typically 20 to 30% too narrow, by our tests."], "values": {"mean_charges_e": {"N": -1.09, "H": 0.12, "Cd": 1.21, "C": 0.24, "Cl": -0.68}, "charges_of_unlike_sites_e": {"H1": 0.09, "H2": 0.47, "H3": 0.08, "H4": 0.09, "H5": 0.07, "H6": 0.07}, "mean_basin_volumes_Å3": {"N": 9.0, "H": 5.7, "Cd": 15.8, "C": 9.6, "Cl": 31.2}}, "structure": {"cell": {"a": 14.145, "b": 6.646, "c": 8.806}, "sites": [["N", "4c", 0.1964, 0.25, 0.4792], ["H", "4c", 0.1643, 0.25, 0.2463], ["H", "4c", 0.2572, 0.25, 0.5451], ["H", "8d", 0.0808, 0.0583, 0.4423], ["H", "8d", 0.1204, 0.0734, 0.6352], ["H", "8d", 0.1875, 0.5644, 0.4974], ["H", "8d", 0.2307, 0.6158, 0.7982], ["Cd", "4a", 0, 0, 0], ["C", "4c", 0.227, 0.25, 0.3177], ["C", "8d", 0.142, 0.0651, 0.5169], ["Cl", "4c", 0.1385, 0.25, 0.9221], ["Cl", "4c", 0.3912, 0.25, 0.6617], ["Cl", "4c", 0.472, 0.25, 0.2762]], "relaxed_in": "r²SCAN+rVV10", "starting_structure": "a calculated one from the Materials Project"}, "ground_state": {"method": "r²SCAN+rVV10", "program": "our DFT code", "energy_above_hull_meV_per_atom": 73, "magnetic_order": "none"}, "run_times": {"this_property": ["Our DFT code, r²SCAN+rVV10 single point with Bader charges (72 atoms, 48 k-points): 28 s on 16 vCPUs (AMD EPYC)."]}}